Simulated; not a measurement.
{"formula": "La2CrN3", "space_group": "C2/c", "property": "magnetic ground state among collinear orders", "method": {"name": "r²SCAN", "program": "dft", "known_error": "On metals of V to Ni other than oxides and halides in our tests, it told rightly whether a magnet has a net moment or is an antiferromagnet in 82 of 96, made strong magnets' net moments 14% too large on average, and gave moments to 13 of 22 that have no magnetic order. Its competing phases and elements may have used any of our builds. Put on one zero, their energies agreed within 0.13 meV per atom in nine of ten, but about one magnetic run in fifty ended in another state."}, "notes": ["The moments are spins alone, and a site's is that within a sphere whose radius is about 0.4 of its atom's shortest bond.", "A label such as La1 counts that element's sites, in the structure's order.", "Plain r²SCAN's moments in the antiferromagnetic metals that we tested were about right where the measured ones are large, but 1 to 2 μB too high where those are about 2 μB or less. Plain r²SCAN also gives moments, small or large, to many metals that have no magnetic order."], "caution": "Some of these results are doubtful; see the notes after them.", "values": {"magnetic_order": "antiferromagnetic", "kind_of_order_is_decided_in_this_method": true, "net_moment_μB_per_formula_unit": 0.0, "site_moments_μB": {"La1": [0.05, -0.05], "Cr": [1.78, -1.78], "N1": [0.05, -0.05], "N2": [0.16, -0.16], "N3": [0.04, -0.04]}, "list_of_orders": [{"order": "spins opposed in none of the Cr–Cr pairs at 3.09 Å, none at 3.66 Å, all at 4.93 Å and all at 5.86 Å", "energy_meV_per_magnetic_atom": -57}, {"order": "the ground state's order (spins opposed in none of the Cr–Cr pairs at 3.09 Å, none at 3.66 Å, all at 4.93 Å and none at 5.86 Å)", "energy_meV_per_magnetic_atom": -57}, {"order": "spins opposed in none of the Cr–Cr pairs at 3.09 Å, none at 3.66 Å, none at 4.93 Å and all at 5.86 Å", "energy_meV_per_magnetic_atom": -49}, {"order": "parallel spins", "energy_meV_per_magnetic_atom": 0}, {"order": "spins opposed in none of the Cr–Cr pairs at 3.09 Å, all at 3.66 Å, half at 4.93 Å and half at 5.86 Å", "energy_meV_per_magnetic_atom": 77}]}, "structure": {"cell": {"a": 5.495, "b": 11.027, "c": 12.104, "beta": 93.39}, "sites": [["La", "8f", 0.2325, 0.2045, 0.352], ["La", "8f", 0.243, 0.1058, 0.931], ["Cr", "8f", 0.2287, 0.4996, 0.8308], ["N", "4e", 0, 0.3991, 0.25], ["N", "4e", 0, 0.9975, 0.25], ["N", "8f", 0.1972, 0.3299, 0.8674], ["N", "8f", 0.2369, 0.0981, 0.5366]], "relaxed_in": "r²SCAN", "starting_structure": "a calculated one from the Alexandria database"}, "ground_state": {"method": "r²SCAN", "program": "dft", "energy_above_hull_meV_per_atom": 3}, "notes_on_the_results": {"notes": ["By their coarse meshes of k-points, the list's energies can be several meV off.", "The crystal's relaxation began in space group Cmce with 24 atoms in the primitive cell, and didn't keep that symmetry.", "Spins are parallel out to 3.66 Å, and opposed in all of the Cr–Cr pairs at 4.93 Å and in none at 5.50 Å. The spins form (001) layers 1.9 to 4.1 Å apart, two up and two down. The pairs that N bridges at over 140° are Cr–N–Cr at 3.66 Å (178°), all parallel.", "No state is clearly lower than this one, of those found from 33 collinear starts. The list's distances and energies, per Cr, are from rougher runs with fewer k-points, on one structure close to the final one. With the two compared states relaxed and with the full k-points, this state lies 151 meV per Cr below parallel spins. With the full k-points, and relaxed, the order that promised the most (at −57 in the rougher runs) lies 3.3 meV per Cr below this state. In the list, the lowest state with parallel spins has a net 2.7 μB per formula unit, and the compared run has 1.8. The list leaves out further states, from +103 up.", "A start with parallel spins that is relaxed from this order's structure ends 54 meV per Cr above it. So the larger difference holds a change of structure, and isn't only a coupling of the spins.", "This order would keep the crystal's symmetry, but gains by a distortion that changes it, to which another order led."]}}